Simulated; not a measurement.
{"formula": "Ba2Pd4AgSn3", "space_group": "P-4m2", "property": "plasma frequency and Fermi velocity", "method": {"name": "r²SCAN", "program": "The DFT code and BoltzTraP2 26.3.1", "known_error": "In our tests on 28 metals, its plasma frequencies missed the measured ones by 13% in the median and were mostly too high, most of all in the magnets Fe and FeSn, at 1.7 and 2.6 times the measured."}, "notes": ["BoltzTraP2 interpolated the bands from 576 irreducible k-points. The sums over the Fermi surface are at 300 K, without spin–orbit coupling. The plasma frequency is Drude's, unscreened. All electrons are taken to have one mean free path λ, which isn't calculated. Correlations that make electrons heavier are left out."], "values": {"plasma_frequency_eV": 4.15, "rms_fermi_velocity_1e5_m_per_s": 5.45, "resistivity_times_mean_free_path_1e-16_ohm_m2": 16.1, "lowest_plasma_frequency_eV": 2.8, "highest_plasma_frequency_eV": 4.68, "resistivity_times_mean_free_path_along_best_axis_1e-16_ohm_m2": 12.6, "resistivity_times_mean_free_path_along_worst_axis_1e-16_ohm_m2": 35.6}, "structure": {"cell": {"a": 4.751, "c": 10.707}, "sites": [["Ba", "2g", 0, 0.5, 0.2519], ["Pd", "1a", 0, 0, 0], ["Pd", "1b", 0.5, 0.5, 0], ["Pd", "2g", 0, 0.5, 0.6313], ["Ag", "1c", 0.5, 0.5, 0.5], ["Sn", "1d", 0, 0, 0.5], ["Sn", "2g", 0, 0.5, 0.8836]], "relaxed_in": "r²SCAN", "starting_structure": "a calculated one from the Alexandria database"}, "ground_state": {"method": "r²SCAN", "program": "dft", "energy_above_hull_meV_per_atom": 21, "magnetic_order": "none"}, "notes_on_the_results": {"notes": ["The plasma frequency is 4.68 eV in the ab plane and 2.80 along c, with a root mean square of 4.15. On their own k-mesh, these sums have 0.54 states per eV and atom at the Fermi level.", "The resistivity times λ is 12.6 × 10⁻¹⁶ Ω m² in the ab plane and 35.6 along c, with a harmonic mean of 16.1."]}, "run_times": {"this_property": ["r²SCAN single point with band energies (10 atoms, 192 k-points, bands at 40 k-points): 31 s on 4 vCPUs (AMD EPYC).", "r²SCAN single point with band energies, 6 runs (10 atoms, 192 k-points): from 30 s (bands at 228 k-points) to 42 s (bands at 320 k-points) on 16 vCPUs, summing to 3.6 min.", "BoltzTraP2, band interpolation and Boltzmann transport, 4 runs (10 atoms, 7 bands): from 5 s (40 irreducible k-points) to 7 s (576 irreducible k-points) on 4 vCPUs (AMD EPYC), summing to 22 s.", "Together these used 62 vCPU-minutes."]}}